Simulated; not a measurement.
{"formula": "Ti5Rh4Zn", "space_group": "P4/mmm", "property": "optical response and colour of a metal", "method": {"name": "r²SCAN", "program": "dft", "known_error": "In our tests on 21 metals, its reflectance near 633 nm missed the measured one by 4 percentage points in the median, but by 19 to 28 in copper, TiN and AuAl₂, and in an earlier test by 38 in VN."}, "notes": ["The spectrum is that of independent particles, without local fields or spin–orbit coupling. The free electrons' damping isn't calculated, but taken as 0.1 eV. The transitions between bands are smeared by 0.1 eV, and their lifetimes, which would smooth peaks and dips, are left out.", "A reflectance is a flat surface's at normal incidence, and the colour is that of its mirror reflection in daylight. They and ε are means over polarisations. The film is free-standing and has that mean ε, and the sunlight is AM1.5G. The sphere is far smaller than the wavelength, and a value for a range is a mean over photon energy. The dip is the lowest clear local minimum from 390 to 750 nm, and its place is only rough.", "The lowest plasmon is taken as the first energy at which ε₁ rises through zero with an ε₂ under 2, or under 5 if that zero is sharp. The strongest peak of energy loss can lie far higher. Over 8 eV ε₁ often grazes zero, so the plasmon can be many eV wide, and another zero could have counted. Its energy hasn't been tested against measurement."], "structure": {"cell": {"a": 3.146, "c": 14.988}, "sites": [["Ti", "1a", 0, 0, 0], ["Ti", "2g", 0, 0, 0.1989], ["Ti", "2g", 0, 0, 0.3972], ["Rh", "2h", 0.5, 0.5, 0.0989], ["Rh", "2h", 0.5, 0.5, 0.2985], ["Zn", "1d", 0.5, 0.5, 0.5]], "relaxed_in": "r²SCAN", "starting_structure": "a calculated one from the Alexandria database"}, "values": {"unscreened_plasma_energy_of_free_electrons_eV": 4.6, "least_unscreened_plasma_energy_over_polarisations_eV": 2.71, "polarisation_of_plasmon_and_onset": "across c", "lowest_plasmon_eV": 12.16, "interband_onset_eV": null, "reflectance_percent": {"450 nm": 44, "550 nm": 41, "633 nm": 48, "650 nm": 50}, "permittivity_at_633_nm": {"ε1": -0.28, "ε2": 15}, "dip_in_reflectance": {"wavelength_nm": 520, "reflectance_percent": 41}, "interband_ε2": {"0.5 eV": 77, "0.75 eV": 40, "1 eV": 25, "1.25 eV": 23, "1.5 eV": 21, "2 eV": 14, "3 eV": 18, "5 eV": 12}, "plasmonic_quality_−ε1/ε2_at_633_nm": 0.02, "colour_CIELAB": {"L*": 71, "a*": 6, "b*": -1, "C*": 6}, "sunlight_absorbed_by_an_opaque_piece_percent": 43, "daylight_through_a_10_nm_film_percent": 33, "width_of_hyperbolic_range_eV": 0.0, "absorption_of_a_small_sphere_in_water_um2_per_um3": {"400 to 700 nm": 13, "700 to 1350 nm": 6.4}, "mean_interband_ε2_from_800_to_2500_nm": 33}, "ground_state": {"method": "r²SCAN", "program": "dft", "energy_above_hull_meV_per_atom": 75, "magnetic_order": "none"}, "notes_on_the_results": {"notes": ["The free electrons' plasma energy is 4.60 eV (5.3 across c and 2.7 along c). The plasmon is given for light polarised across c, where the crystal conducts best. That polarisation's ε₁ first rises through zero at 1.93 eV, but with an ε₂ of 13 that is too damped to count as a plasmon. The lowest zero that is sharp, or has little loss, is the plasmon at 12.16 eV.", "Up to 8 eV, the mean ε₂ of the transitions between bands has a local peak of 23 at 3.6 eV. For light polarised across c, the ε₂ of the transitions between bands is already over 1 at 0.3 eV, the lowest energy that is looked at, so no onset is given. A clear window, in which it stays under 1 just above the plasmon, is looked for only where the plasmon lies under 5 eV.", "At 633 nm, by axis, ε is 0.49 + 12i across c and −1.8 + 19i along c. Depending on the polarisation, it reflects 45% across c and 55% along c, a contrast of 10 points.", "Between 0.5 and 5 eV, a small sphere of it in water absorbs with its most prominent peak at 2.12 eV, where its cross-section for each volume is 14 μm² per μm³ and ε is 3.0 + 12i for the polarisation that absorbs most. By 5 eV that cross-section has risen further, to 42. The sphere's plasmon needs ε₁ near −3.5 and a small ε₂.", "From 1.93 eV to 2.11 eV, ε₁ is negative for one polarisation and positive for another, and that is the widest of several such stretches. But to count as hyperbolic it has to be larger in size than ε₂ in both, and no such range is 0.05 eV wide. Within that stretch it comes nearest at 2.00 eV, where ε is 1.2 + 12i across c and −1.6 + 18i along c."]}, "run_times": {"this_property": ["r²SCAN single point with independent-particle optics (10 atoms, 392 k-points, 167 bands, k·p interpolation between the k-points): 2.0 min on 4 vCPUs (AMD EPYC)."]}}